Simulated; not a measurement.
{"material": "amorphous SiO₂/largely crystalline HfO₂ with an oxide layer of 75% Ag and 25% C", "family": "dipole layers between amorphous silica and largely crystalline hafnia", "design": {"dopant": "C", "codopant": "Ag", "share": 75}, "added_cations_1e14_per_cm2": {"Ag": 5.44, "C": 1.81}, "method": "Learned potentials made this structure. NEP89 quenched the two films, and PET-MAD relaxed them, and then, with every mass set to 25 u, melted the middle of the stack at 5000 K, held it at 3200 K for 4.5 ps, cooled it to 1400 K in 9 ps and then to 100 K, and relaxed it. r²SCAN at 500 eV (PAW, Γ point, dipole correction) then relaxed it for up to 12 steps, towards 0.12 eV/Å. Atoms tagged 0 stayed where the potentials put them, and those tagged 2 moved as one body. The undoped stacks' and crystalline oxides' values were calculated beforehand in the DFT code, with the same PAW files. A threshold shift is the vacuum step of a blank, which is the same stack with a layer of HfO₂, less this stack's. In trials with C alone, no chain of bonds joined the silica to the hafnia in 12 of 16 cells. The shift of such a cell is that of two separate faces with the oxide between them, and not of a bonded gate stack. About half of the carbon was free CO₂.", "check_against_measurements": "This method missed its check: for six elements, differences between mean shifts were 0.32 V off, where 0.25 was allowed and predicting no change gives 0.44. That supports a large change's direction, and not its size. The other quantities are unchecked. No measured shift was compared for Ag. No measured shift was compared for C.", "limits": "There is no silicon channel, gate metal or fixed charge, and the layer was put at the interface by hand. The potentials have no explicit long-range electrostatics. PET-MAD's energies favour large dipoles more than r²SCAN's do, so it probably exaggerates differences between layers. The slab's free faces can set its gap. The melt's height is fixed by an assumed volume for each oxide, which the added thickness mostly repeats.", "note": "This is one small glass. Its step scatters from glass to glass by 0.6 to 1.2 V, depending on the layer, so only the mean of many is a prediction. A state's shares are as the DFT code divides it among the atoms, and another division would give other shares.", "zero_of_the_shifts": "The blank only adds HfO₂ to HfO₂, which should shift nothing, yet its vacuum step lies 0.26 ± 0.05 V from that of the stack with no layer, for an unknown cause. So the zero of these shifts is unsure by about that much, and those from the blank were mostly more negative than the measured ones.", "threshold_shift_of_all_cells_V": {"mean": -0.906, "standard_error": 0.093, "cells": 125, "mean_from_the_stack_with_no_layer": -0.631}, "r2SCAN": {"vacuum_step_hafnia_less_silica_eV": 0.025, "slab_gap_eV": 2.33, "highest_filled_state_shares": {"O": 0.38, "Si": 0.0, "Hf": 0.04, "C": 0.0, "Ag": 0.58}, "lowest_empty_state_shares": {"O": 0.38, "Si": 0.01, "Hf": 0.05, "C": 0.0, "Ag": 0.55}, "threshold_shift_V": -1.847, "largest_force_left_eV_per_angstrom": 0.073, "dopants": {"Ag": {"effective_coordination_number": 2.92, "oxygen_bond_angstrom": 2.286, "share_of_its_oxygens_on_Si": 0.13, "share_of_its_oxygens_on_Hf": 0.8}, "C": {"effective_coordination_number": 2.92, "oxygen_bond_angstrom": 1.284, "share_of_its_oxygens_on_Si": 0.17, "share_of_its_oxygens_on_Hf": 0.67}}, "Si_O_Si_bridges": 46, "oxygens_on_one_Si": 4, "O_O_bonds": 0}, "structure_from_the_learned_potentials": {"cell_angstrom": [10.5, 10.5, 29.0], "elements": "O O Si O O O O O O Si Si Si Si O O Si O Si O O O Si Si O O Si O O Si O O O O Si O Si Si O O Si O O O O O O O O Si O O O Si O O O O Si Si Si Si O Si Si O O O O O Si O O Hf O O Hf O Hf Hf O O O Hf Hf O O Hf O Hf O Hf O O O Hf O Hf O O O O O Hf O O O O O O O O O O O O O O O O Hf O O Hf Hf O O O Hf O O Hf Hf O O O Hf O O Hf Hf O Hf Hf Hf C O Ag O Ag Ag Ag C O O O Ag Ag O O", "tags": "110010010100100011101110111010101001111001101001011001010110000100111010212121212121211122222212111112212222111211112111111211222211222212212122111111111111111", "positions_angstrom": [[0.153, 2.281, 12.599], [4.329, 8.452, 9.883], [0.344, 5.976, 6.214], [9.718, 9.804, 5.403], [3.409, 4.298, 10.236], [4.152, 6.838, 7.901], [7.251, 0.693, 5.287], [9.572, 4.386, 11.218], [0.529, 8.757, 7.522], [6.896, 9.761, 11.38], [0.458, 9.596, 8.894], [3.5, 6.407, 6.474], [5.991, 5.332, 11.898], [6.832, 5.11, 6.764], [0.654, 3.058, 7.946], [5.507, 4.121, 6.633], [6.875, 10.23, 9.818], [9.514, 8.36, 11.065], [8.012, 5.496, 9.2], [6.113, 8.684, 7.907], [1.684, 2.306, 10.178], [4.859, 3.65, 9.704], [8.646, 5.602, 10.689], [4.323, 5.068, 6.018], [0.303, 8.604, 12.11], [1.745, 9.209, 11.507], [5.995, 1.784, 14.24], [5.189, 3.599, 8.141], [0.441, 2.076, 9.221], [5.562, 2.706, 5.761], [7.509, 5.93, 11.783], [8.28, 10.356, 7.491], [7.196, 0.454, 12.375], [6.818, 10.139, 8.174], [4.544, 0.043, 5.371], [1.558, 1.539, 12.878], [3.022, 2.824, 10.852], [5.542, 9.1, 11.972], [9.636, 9.31, 9.772], [5.759, 1.071, 5.924], [3.595, 9.379, 7.522], [4.915, 6.543, 11.666], [4.422, 2.156, 10.304], [9.48, 6.137, 7.144], [2.751, 2.603, 12.445], [8.721, 3.647, 7.495], [3.735, 7.748, 5.512], [1.654, 9.119, 9.898], [0.486, 8.895, 5.888], [9.615, 2.09, 10.186], [9.697, 6.827, 10.669], [1.92, 6.02, 6.692], [4.563, 8.34, 8.326], [8.511, 1.094, 14.664], [1.916, 9.595, 5.443], [5.992, 4.345, 10.584], [0.292, 7.362, 5.318], [4.454, 8.047, 11.426], [7.504, 1.529, 13.512], [8.717, 0.44, 6.019], [3.476, 9.358, 5.893], [0.119, 4.393, 5.736], [10.071, 3.192, 6.73], [9.46, 2.836, 11.654], [9.642, 1.796, 6.018], [0.574, 0.648, 8.518], [2.973, 8.329, 12.073], [1.789, 0.238, 11.945], [2.155, 10.319, 17.474], [8.234, 5.179, 7.632], [8.087, 8.684, 11.683], [5.866, 0.78, 7.52], [6.657, 5.989, 22.186], [1.0, 5.158, 17.896], [4.908, 7.102, 21.895], [8.609, 6.926, 19.207], [6.655, 4.616, 23.658], [4.873, 5.483, 19.278], [1.409, 3.325, 23.286], [2.167, 7.29, 17.318], [3.158, 4.616, 23.657], [8.726, 3.757, 16.003], [8.408, 8.575, 23.282], [1.48, 10.146, 19.565], [1.41, 9.83, 21.699], [4.423, 8.447, 15.749], [7.765, 3.702, 19.713], [6.648, 0.47, 20.11], [3.156, 5.989, 22.184], [3.157, 9.866, 23.658], [10.158, 0.742, 22.182], [10.158, 4.618, 23.659], [3.158, 2.175, 23.713], [6.658, 7.425, 23.711], [1.429, 6.825, 19.248], [1.409, 4.58, 21.702], [9.832, 5.239, 16.746], [0.671, 5.758, 15.324], [0.23, 1.777, 16.753], [0.012, 8.456, 19.167], [6.856, 5.977, 20.035], [8.406, 4.58, 21.703], [8.408, 3.325, 23.286], [10.19, 6.116, 20.116], [10.158, 2.177, 23.71], [3.157, 7.424, 23.709], [4.908, 1.854, 21.896], [10.158, 7.428, 23.71], [9.037, 7.027, 17.213], [5.723, 4.598, 13.26], [7.49, 8.642, 19.355], [8.406, 9.83, 21.698], [8.6, 4.908, 18.474], [2.472, 3.448, 15.9], [4.896, 10.094, 18.283], [10.23, 0.606, 20.053], [8.407, 7.104, 21.894], [5.901, 3.66, 19.233], [6.051, 7.004, 15.352], [8.745, 1.78, 16.562], [3.076, 5.896, 20.069], [4.084, 5.058, 17.573], [2.079, 1.544, 16.202], [6.657, 0.739, 22.186], [8.356, 2.082, 18.68], [2.989, 0.768, 20.09], [10.157, 9.868, 23.652], [1.409, 8.575, 23.282], [4.907, 9.827, 21.701], [1.409, 1.856, 21.895], [8.452, 0.034, 19.331], [2.5, 5.401, 16.412], [4.909, 4.578, 21.7], [6.658, 2.175, 23.712], [6.658, 9.866, 23.657], [4.908, 8.573, 23.284], [4.972, 7.507, 18.66], [8.407, 1.856, 21.894], [3.157, 0.739, 22.186], [3.556, 8.761, 17.574], [1.407, 7.105, 21.893], [5.565, 9.135, 19.79], [10.157, 5.99, 22.186], [4.909, 3.324, 23.284], [4.815, 7.246, 15.388], [8.112, 2.725, 12.558], [3.996, 3.806, 14.274], [2.69, 8.527, 19.507], [4.603, 1.878, 18.97], [0.518, 7.138, 13.785], [10.42, 8.948, 16.774], [5.618, 1.624, 15.547], [4.394, 1.395, 15.752], [6.484, 1.748, 16.448], [1.706, 1.027, 14.376], [7.246, 8.715, 16.329], [7.05, 4.758, 15.003], [3.897, 6.388, 15.107], [8.557, 10.306, 17.331]]}, "structure_after_r2SCAN": {"cell_angstrom": [10.5, 10.5, 29.0], "elements": "O O Si O O O O O O Si Si Si Si O O Si O Si O O O Si Si O O Si O O Si O O O O Si O Si Si O O Si O O O O O O O O Si O O O Si O O O O Si Si Si Si O Si Si O O O O O Si O O Hf O O Hf O Hf Hf O O O Hf Hf O O Hf O Hf O Hf O O O Hf O Hf O O O O O Hf O O O O O O O O O O O O O O O O Hf O O Hf Hf O O O Hf O O Hf Hf O O O Hf O O Hf Hf O Hf Hf Hf C O Ag O Ag Ag Ag C O O O Ag Ag O O", "tags": "110010010100100011101110111010101001111001101001011001010110000100111010212121212121211122222212111112212222111211112111111211222211222212212122111111111111111", "positions_angstrom": [[0.176, 2.412, 12.56], [4.343, 8.486, 9.879], [0.344, 5.976, 6.214], [9.718, 9.804, 5.403], [3.39, 4.372, 10.144], [4.152, 6.838, 7.901], [7.251, 0.693, 5.287], [9.673, 4.48, 11.099], [0.529, 8.757, 7.522], [6.916, 9.891, 11.398], [0.458, 9.596, 8.894], [3.5, 6.407, 6.474], [6.048, 5.477, 11.892], [6.832, 5.11, 6.764], [0.654, 3.058, 7.946], [5.507, 4.121, 6.633], [6.883, 10.289, 9.81], [9.502, 8.462, 11.067], [8.04, 5.559, 9.183], [6.113, 8.684, 7.907], [1.772, 2.278, 10.121], [4.875, 3.754, 9.703], [8.713, 5.694, 10.656], [4.323, 5.068, 6.018], [0.274, 8.812, 12.092], [1.755, 9.354, 11.526], [6.046, 1.984, 14.126], [5.189, 3.599, 8.141], [0.487, 2.074, 9.215], [5.562, 2.706, 5.761], [7.582, 6.015, 11.752], [8.28, 10.356, 7.491], [7.311, 0.568, 12.382], [6.818, 10.139, 8.174], [4.544, 0.043, 5.371], [1.601, 1.722, 12.88], [3.046, 2.914, 10.818], [5.526, 9.29, 11.963], [9.614, 9.356, 9.738], [5.759, 1.071, 5.924], [3.595, 9.379, 7.522], [4.984, 6.705, 11.726], [4.491, 2.277, 10.357], [9.48, 6.137, 7.144], [2.757, 2.794, 12.404], [8.721, 3.647, 7.495], [3.735, 7.748, 5.512], [1.659, 9.206, 9.92], [0.486, 8.895, 5.888], [9.665, 2.13, 10.164], [9.738, 6.939, 10.666], [1.92, 6.02, 6.692], [4.563, 8.34, 8.326], [8.597, 1.516, 14.61], [1.916, 9.595, 5.443], [5.969, 4.533, 10.55], [0.292, 7.362, 5.318], [4.471, 8.186, 11.448], [7.551, 1.756, 13.437], [8.717, 0.44, 6.019], [3.476, 9.358, 5.893], [0.119, 4.393, 5.736], [10.071, 3.192, 6.73], [9.507, 2.95, 11.583], [9.642, 1.796, 6.018], [0.574, 0.648, 8.518], [2.98, 8.459, 12.076], [1.84, 0.364, 12.018], [2.398, 10.998, 17.414], [8.234, 5.179, 7.632], [8.07, 8.766, 11.682], [5.866, 0.78, 7.52], [6.925, 6.774, 22.094], [1.258, 5.833, 17.9], [5.176, 7.887, 21.802], [8.812, 7.602, 19.15], [6.924, 5.401, 23.566], [5.136, 6.196, 19.223], [1.678, 4.11, 23.194], [2.441, 7.956, 17.238], [3.427, 5.401, 23.564], [8.91, 4.364, 15.978], [8.676, 9.36, 23.189], [1.731, 10.882, 19.478], [1.679, 10.615, 21.607], [4.719, 9.016, 15.692], [8.046, 4.278, 19.692], [6.925, 1.192, 20.02], [3.425, 6.774, 22.091], [3.425, 10.651, 23.566], [10.426, 1.527, 22.09], [10.426, 5.403, 23.566], [3.426, 2.96, 23.62], [6.926, 8.21, 23.618], [1.692, 7.568, 19.175], [1.677, 5.365, 21.61], [10.044, 5.803, 16.781], [0.886, 6.292, 15.346], [0.355, 2.388, 16.641], [0.276, 9.253, 19.03], [7.089, 6.733, 19.957], [8.674, 5.365, 21.611], [8.676, 4.11, 23.193], [10.447, 6.93, 20.039], [10.426, 2.962, 23.618], [3.425, 8.21, 23.616], [5.176, 2.638, 21.803], [10.426, 8.213, 23.617], [9.228, 7.602, 17.157], [5.835, 4.734, 13.261], [7.734, 9.336, 19.289], [8.674, 10.615, 21.606], [8.918, 5.521, 18.533], [2.631, 4.04, 15.895], [5.159, 10.786, 18.18], [10.494, 1.373, 19.965], [8.675, 7.889, 21.802], [6.214, 4.378, 19.169], [6.286, 7.533, 15.229], [8.869, 2.362, 16.456], [3.34, 6.65, 19.985], [4.347, 5.704, 17.53], [2.207, 2.122, 16.141], [6.926, 1.524, 22.093], [8.576, 2.718, 18.555], [3.253, 1.512, 19.992], [10.425, 10.653, 23.559], [1.677, 9.36, 23.19], [5.176, 10.612, 21.608], [1.677, 2.642, 21.803], [8.737, 0.693, 19.261], [2.739, 6.016, 16.417], [5.177, 5.363, 21.608], [6.927, 2.96, 23.619], [6.926, 10.651, 23.564], [5.176, 9.358, 23.192], [5.222, 8.212, 18.59], [8.676, 2.641, 21.802], [3.426, 1.524, 22.094], [3.825, 9.446, 17.49], [1.676, 7.89, 21.801], [5.816, 9.879, 19.71], [10.425, 6.775, 22.094], [5.177, 4.109, 23.192], [5.054, 7.808, 15.308], [8.112, 2.897, 12.394], [4.075, 4.272, 14.303], [2.951, 9.259, 19.419], [4.839, 2.655, 18.929], [0.523, 7.61, 13.87], [10.625, 9.52, 16.623], [5.701, 2.094, 15.438], [4.489, 1.866, 15.699], [6.576, 2.434, 16.275], [1.787, 1.347, 14.406], [7.483, 9.299, 16.248], [7.135, 5.304, 15.049], [4.107, 6.977, 15.039], [8.752, 10.926, 17.262]]}, "run_times": ["melt and quench of 2 cells with the learned potential PET-MAD, 64 runs (159 atoms): 2,135 to 7,452 s each on 4 vCPUs (AMD EPYC, Intel Xeon).", "r²SCAN relaxation, 126 runs (159 atoms): 114 to 886 s each on 16 vCPUs (AMD EPYC, Intel Xeon).", "HSE06 single point, 4 runs (159 atoms): 567 to 666 s each on 16 vCPUs (AMD EPYC, Intel Xeon)."]}